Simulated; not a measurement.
{"formula": "Tl4OTe", "space_group": "P2_1/m", "property": "optical response and colour of a metal", "method": {"name": "r²SCAN+rVV10", "program": "dft", "known_error": "In our tests on 21 metals, its reflectance near 633 nm missed the measured one by 4 percentage points in the median, but by 19 to 28 in copper, TiN and AuAl₂, and in an earlier test by 38 in VN."}, "notes": ["The spectrum is that of independent particles, without local fields or spin–orbit coupling. The free electrons' damping isn't calculated, but taken as 0.1 eV. The transitions between bands are smeared by 0.1 eV, and their lifetimes, which would smooth peaks and dips, are left out.", "A reflectance is a flat surface's at normal incidence, and the colour is that of its mirror reflection in daylight. They and ε are means over polarisations. The film is free-standing and has that mean ε, and the sunlight is AM1.5G. The sphere is far smaller than the wavelength, and a value for a range is a mean over photon energy.", "Local fields would change ε most for light polarised perpendicular to its layers."], "caution": "Some of these results are doubtful; see the notes after them.", "values": {"unscreened_plasma_energy_of_free_electrons_eV": null, "polarisation_of_plasmon_and_onset": "none, as they are those of the mean ε", "lowest_plasmon_eV": null, "interband_onset_eV": null, "reflectance_percent": {"450 nm": 43, "550 nm": 43, "633 nm": 39, "650 nm": 39}, "permittivity_at_633_nm": {"ε1": 15, "ε2": 9.0}, "interband_ε2": {"0.5 eV": 1.3, "0.75 eV": 1.0, "1 eV": 1.2, "1.25 eV": 1.9, "1.5 eV": 7.1, "2 eV": 9.3, "3 eV": 15, "5 eV": 6.3}, "colour_CIELAB": {"L*": 71, "a*": -3, "b*": -1, "C*": 3}, "sunlight_absorbed_by_an_opaque_piece_percent": 61, "daylight_through_a_10_nm_film_percent": 30, "width_of_hyperbolic_range_eV": 0.0, "absorption_of_a_small_sphere_in_water_um2_per_um3": {"400 to 700 nm": 8.9, "700 to 1350 nm": 1.6}, "mean_interband_ε2_from_800_to_2500_nm": 2.3}, "structure": {"cell": {"a": 6.835, "b": 7.1, "c": 7.544, "beta": 98.4}, "sites": [["Tl", "2e", 0.1135, 0.25, 0.1709], ["Tl", "2e", 0.5693, 0.25, 0.9496], ["Tl", "4f", 0.2924, 0.0021, 0.6056], ["O", "2e", 0.7827, 0.25, 0.2126], ["Te", "2e", 0.9306, 0.25, 0.7358]], "relaxed_in": "r²SCAN+rVV10", "starting_structure": "a calculated one from the Alexandria database"}, "ground_state": {"method": "r²SCAN+rVV10", "program": "dft", "energy_above_hull_meV_per_atom": 69, "magnetic_order": "none"}, "notes_on_the_results": {"notes": ["In this method it is a semimetal, whose few free carriers depend on how the Fermi level is smeared. Their plasma energy comes out about 0.2 eV, which is too rough to count as a value, and the plasmon gets none either.", "Up to 8 eV, the mean ε₂ of the transitions between bands has a local peak of 16 at 2.9 eV. It is already over 1 at 0.3 eV, the lowest energy that is looked at, so no onset is given.", "At 633 nm, depending on the polarisation, the reflectance runs from 35 to 45%, a contrast of 10 points.", "The absorption of a small sphere of it in water has no strong, clear peak between 0.5 and 5 eV, but rises to 86 μm² per μm³ by 5 eV. The sphere's plasmon needs ε₁ near −3.5 and a small ε₂.", "From 3.63 eV to 4.21 eV, ε₁ is negative for one polarisation and positive for another. But to count as hyperbolic it has to be larger in size than ε₂ in both, and no such range is 0.05 eV wide. Within that stretch it comes nearest at 3.90 eV, where ε is −3.0 + 13i at 29° from c and 2.7 + 12i along b.", "The remaining notes are on the crystal's structure and ground state.", "The ground state's bands, in r²SCAN+rVV10, touch or overlap only slightly, and that functional can close a real gap."]}, "run_times": {"this_property": ["r²SCAN+rVV10 single point with independent-particle optics (12 atoms, 168 k-points, 84-point k-mesh for the optics, 172 bands, k·p interpolation between the k-points): 28 s on 16 vCPUs (AMD EPYC)."]}}